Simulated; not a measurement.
{"formula": "C6H14O2S2", "space_group": "P-1", "property": "band gap", "method": {"name": "HSE06, without phonons or spin–orbit coupling, but for the values that name the coupling", "program": "dft", "known_error": "In our tests on crystals of molecules or rare-gas atoms, HSE06's gap was 2 to 4.6 eV narrower than our G₀W₀'s and 3.8 narrower than one measured band gap, though 0.3 above one edge of absorption."}, "notes": ["Coordinates of k are in the reciprocal axes of the conventional cell."], "structure": {"cell": {"a": 5.259, "b": 5.505, "c": 8.116, "alpha": 86.43, "beta": 84.21, "gamma": 65.49}, "sites": [["C", "2i", 0.1164, 0.3716, 0.4687], ["C", "2i", 0.3076, 0.7987, 0.1225], ["C", "2i", 0.3235, 0.9561, 0.2647], ["H", "2i", 0.1504, 0.2041, 0.5565], ["H", "2i", 0.113, 0.77, 0.1353], ["H", "2i", 0.314, 0.3917, 0.436], ["H", "2i", 0.3197, 0.8961, 0.0025], ["H", "2i", 0.319, 0.8546, 0.3845], ["H", "2i", 0.4811, 0.6014, 0.1235], ["H", "2i", 0.5082, 1.0019, 0.2505], ["O", "2i", 0.2303, 0.7775, 0.6752], ["S", "2i", 0.0265, 0.2775, 0.2794]], "relaxed_in": "r²SCAN+rVV10", "starting_structure": "a measured one from the Crystallography Open Database"}, "values": {"band_gap_eV": 5.63, "gap_type": "indirect", "valence_top_at": "zone-boundary point k = (0, 0.5, 0.5)", "conduction_bottom_at": "zone-boundary point k = (0.5, 0, 0.5)", "least_direct_gap_eV": 5.73, "least_direct_gap_at": "zone-boundary point k = (0, 0.5, 0.5)", "band_gap_with_spin_orbit_eV": 5.63}, "ground_state": {"method": "r²SCAN+rVV10", "program": "dft", "energy_above_hull_meV_per_atom": 140, "band_gap_eV": 4.52, "magnetic_order": "none"}, "notes_on_the_results": {"notes": ["Spin–orbit coupling doesn't change the gap in r²SCAN on this structure, and so is taken not to change HSE06's.", "The remaining notes are on the crystal's structure and ground state.", "Its volume ends 11% smaller and its cell's c ends 7% shorter than in the measured structure from which it began. The calculation leaves out thermal and zero-point expansion."]}, "run_times": {"this_property": ["HSE06 single point with band energies (24 atoms, 32 k-points, bands at 5 k-points): 10 s on 16 vCPUs (AMD EPYC).", "r²SCAN single point (24 atoms, 48 k-points): 8 s on 4 vCPUs (AMD EPYC).", "r²SCAN single point (24 atoms, 196 k-points): 11 s on 16 vCPUs (AMD EPYC).", "r²SCAN single point with band energies, 3 runs (24 atoms, 48 k-points): from 7 s (bands at 45 k-points) to 12 s (bands at 191 k-points) on 16 vCPUs (AMD EPYC), summing to 26 s.", "r²SCAN+SOC single point with band energies (24 atoms, 48 k-points, with a search for the band edges over many further k-points): 8 s on 16 vCPUs (AMD EPYC).", "Together these used 15 vCPU-minutes.", "Of these, the runs added for a study of the band edges with spin–orbit coupling (methods run: r²SCAN, r²SCAN+SOC) used 13 vCPU-minutes.", "A calculation may also rest on runs that weren't added for it."]}}